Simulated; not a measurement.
{"formula": "Sc7SiS5", "space_group": "Cmcm", "property": "optical response and colour of a metal", "method": {"name": "r²SCAN", "program": "dft", "known_error": "In our tests on 21 metals, its reflectance near 633 nm missed the measured one by 4 percentage points in the median, but by 19 to 28 in copper, TiN and AuAl₂, and in an earlier test by 38 in VN."}, "notes": ["The spectrum is that of independent particles, without local fields or spin–orbit coupling. The free electrons' damping isn't calculated, but taken as 0.1 eV. The transitions between bands are smeared by 0.1 eV, and their lifetimes, which would smooth peaks and dips, are left out.", "A reflectance is a flat surface's at normal incidence, and the colour is that of its mirror reflection in daylight. They and ε are means over polarisations. The film is free-standing and has that mean ε, and the sunlight is AM1.5G. The sphere is far smaller than the wavelength, and a value for a range is a mean over photon energy.", "The lowest plasmon is taken as the first energy at which ε₁ rises through zero with an ε₂ under 2, or under 5 if that zero is sharp. The strongest peak of energy loss can lie far higher. Over 8 eV ε₁ often grazes zero, so the plasmon can be many eV wide, and another zero could have counted. Its energy hasn't been tested against measurement."], "values": {"unscreened_plasma_energy_of_free_electrons_eV": 2.36, "least_unscreened_plasma_energy_over_polarisations_eV": 1.94, "polarisation_of_plasmon_and_onset": "along a", "lowest_plasmon_eV": 18.75, "interband_onset_eV": null, "reflectance_percent": {"450 nm": 32, "550 nm": 40, "633 nm": 54, "650 nm": 56}, "permittivity_at_633_nm": {"ε1": -4.6, "ε2": 7.5}, "interband_ε2": {"0.5 eV": 77, "0.75 eV": 38, "1 eV": 24, "1.25 eV": 18, "1.5 eV": 15, "2 eV": 7.0, "3 eV": 4.8, "5 eV": 5.8}, "plasmonic_quality_−ε1/ε2_at_633_nm": 0.61, "colour_CIELAB": {"L*": 71, "a*": 7, "b*": 13, "C*": 15}, "sunlight_absorbed_by_an_opaque_piece_percent": 46, "daylight_through_a_10_nm_film_percent": 53, "width_of_hyperbolic_range_eV": 0.0, "absorption_of_a_small_sphere_in_water_um2_per_um3": {"400 to 700 nm": 32, "700 to 1350 nm": 8.5}, "mean_interband_ε2_from_800_to_2500_nm": 30}, "structure": {"cell": {"a": 3.694, "b": 12.069, "c": 21.541}, "sites": [["Sc", "4c", 0, 0.4659, 0.25], ["Sc", "8f", 0, 0.0952, 0.6174], ["Sc", "8f", 0, 0.1854, 0.1787], ["Sc", "8f", 0, 0.3616, 0.5372], ["Si", "4c", 0, 0.8052, 0.25], ["S", "4a", 0, 0, 0], ["S", "8f", 0, 0.2752, 0.0725], ["S", "8f", 0, 0.4521, 0.6432]], "relaxed_in": "r²SCAN", "starting_structure": "a calculated one from the Alexandria database"}, "ground_state": {"method": "r²SCAN", "program": "dft", "energy_above_hull_meV_per_atom": 15, "magnetic_order": "none"}, "notes_on_the_results": {"notes": ["The free electrons' plasma energy is 2.36 eV (2.6 along a, 2.5 along b and 1.9 along c). The plasmon is given for light polarised along a, where the crystal conducts best. That polarisation's ε₁ first rises through zero at 2.53 eV, but with an ε₂ of 5.1 that is too damped to count as a plasmon. The lowest zero that is sharp, or has little loss, is the plasmon at 18.75 eV.", "Up to 8 eV, the mean ε₂ of the transitions between bands has a local peak of 7.3 at 5.9 eV. For light polarised along a, the ε₂ of the transitions between bands is already over 1 at 0.3 eV, the lowest energy that is looked at, so no onset is given. A clear window, in which it stays under 1 just above the plasmon, is looked for only where the plasmon lies under 5 eV.", "At 633 nm, by axis, ε is −3.6 + 7.2i along a, −3.5 + 7.8i along b and −6.6 + 7.6i along c. Depending on the polarisation, it reflects 51% along a, 50% along b and 62% along c, a contrast of 12 points.", "Between 0.5 and 5 eV, a small sphere of it in water absorbs with its most prominent peak at 2.80 eV, where its cross-section for each volume is 36 μm² per μm³ and ε is −0.79 + 5.8i for the polarisation that absorbs most. The sphere's plasmon needs ε₁ near −3.5 and a small ε₂.", "From 6.91 eV to 7.86 eV, ε₁ is negative for one polarisation and positive for another, and that is the widest of several such stretches. But to count as hyperbolic it has to be larger in size than ε₂ in both, and no such range is 0.05 eV wide. Within that stretch it comes nearest at 7.62 eV, where ε is −0.57 + 5.5i along a, −0.23 + 5.1i along b and 0.58 + 5.5i along c."]}, "run_times": {"this_property": ["r²SCAN single point with independent-particle optics (26 atoms, 160 k-points, 209 empty bands): 63 min on 16 vCPUs (AMD EPYC)."]}}